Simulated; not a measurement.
{"formula": "Pd2CuAg", "space_group": "P4/mmm", "property": "Bader charges", "method": {"name": "r²SCAN, with Bader's analysis of the density", "program": "our DFT code", "known_error": "In our tests on over 100 crystals, our DFT code's and VASP's mean charges of an element differed by 0.01 e in the median, and by about 0.3 e at most, in perchlorates, where our DFT code's match a calculation with all the electrons."}, "notes": ["A Bader charge is not an oxidation state: in a salt it's usually smaller, and in an alloy it also counts how the atoms share the space.", "Our own script averages the atoms' charges, and gives any maximum of the density on a bond between two like atoms of a non-metal or metalloid to those atoms.", "Electrons between the atoms, as in an electride, count as an atom's unless the density has a maximum there."], "values": {"mean_charges_e": {"Pd": -0.2, "Cu": 0.27, "Ag": 0.12}, "mean_basin_volumes_Å3": {"Pd": 16.0, "Cu": 10.9, "Ag": 15.6}}, "structure": {"cell": {"a": 2.825, "c": 7.335}, "sites": [["Pd", "2g", 0, 0, 0.2253], ["Cu", "1c", 0.5, 0.5, 0], ["Ag", "1d", 0.5, 0.5, 0.5]], "relaxed_in": "r²SCAN", "starting_structure": "a calculated one, made by putting other elements into a structure from the Materials Project or the Crystallography Open Database and relaxing it with the learned potential PET-OMat"}, "ground_state": {"method": "r²SCAN", "program": "our DFT code", "energy_above_hull_meV_per_atom": 15, "magnetic_order": "none"}, "run_times": {"this_property": ["Our DFT code, r²SCAN single point with Bader charges (4 atoms, 3,468 k-points): 25 s on 4 vCPUs (AMD EPYC)."]}}